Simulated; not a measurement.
{"material": "ZrO2 with La on 12.5% of the cation sites, Si on 6.25% of the cation sites and compensating vacancies on 3.12% of the O sites, stress-free", "series": ["Fluorite oxides with 4 La on cation sites, 2 Si on cation sites and 2 anion vacancies, in a cell of 32 formula units, stress-free: the host changes", "ZrO2 with 4 X on cation sites, 2 Si on cation sites and 2 anion vacancies, in a cell of 32 formula units, stress-free: the element X changes", "ZrO2 with 2n La on cation sites, n Si on cation sites and n anion vacancies, in a cell of 32 formula units, stress-free: the number n changes", "ZrO2 with 4 La on cation sites, 2 X on cation sites and 2 anion vacancies, in a cell of 32 formula units, stress-free: the element X changes"], "method": "Plane-wave PAW DFT in our DFT code, with static nuclei, in a neutral periodic cell of 32 formula units, Zr26La4Si2O62. Structures were searched with the learned potential PET-MAD, which also proposed the steps, and relaxed on r²SCAN+rVV10's forces at the k-point (¼, ¼, ¼). Values in r²SCAN, PBEsol and LDA are each relaxed again in that functional, on its own lattice, and HSE06's are single points on the r²SCAN+rVV10 structures. Energies, gaps and charges are taken on four k-points that include Γ, after a search for lower electronic states, which also tries spin in the main method, and in the others if the gap is narrow. A gap is between the last filled and the first empty level there, a defect's included. The smooth cutoff is centred at 570 eV, or 510 eV in HSE06. The cell's edges are free and its angles held, but for the monoclinic phase's own. The polar phase's long axis is a, its polar and spacer layers alternate along b, and its polar axis is c. Space groups are those of the pure oxides. Each phase was tested for a plateau by relaxing its atoms further, towards 0.001 eV/Å, and then its cell if they moved, and any fall of over 0.5 meV per formula unit was kept. The cations are in one fixed quasi-random arrangement. Coordinations are Hoppe's effective ones, with their weighted bond lengths. PET-MAD tried each compensating vacancy or guest anion on each site in turn, separately in each stress-free phase. With several such vacancies that reaches only a few of their arrangements, so a phase's lowest one may lie several to tens of meV per formula unit under the one that is given. The search for the tetragonal phase leans against forms in which Hf and Zr lose their eighth bond, and of two searches for a sevenfold phase, one that keeps it whole is preferred to one that half collapses. Two cells' levels are lined up by the mean electrostatic potential at their O atoms. There is no vibrational, surface or interface energy.", "known_errors": ["The checks against measurements give mean differences, for r²SCAN+rVV10 unless another method is named. Our marks were set beforehand. A value's is in brackets, and changes between compositions or stresses have to be within 50% of their size, with 80% going the right way.", "The polar phase's lattice constants, against measured ones of HfO2 with Ce, Y or Zr and of ZrO2: 0.6% off on 16 values (mark 1%). This met our marks.", "The HSE06 gap, against a film of Hf0.5Zr0.5O2: 6% too high on 1 value (mark 10%). This met our marks.", "The tetragonal phase's energy over the monoclinic's at 0 K, against the heats of that change in hot HfO2 and ZrO2: 28% too high on 2 values (mark 30%); the change is 98% off. This missed our marks.", "Whether the dopants with which one lab found a high remanent polarisation (Y, La, Sr, Ba, Nd, Sm and Er) favour polar over monoclinic HfO2, at 6.25%, more than those with a low one (Al, Ga, In, Mg, Co and Ni): 42 of 42 pairs go the right way. This met our marks. The order within either group wasn't tested.", "Which way HfO2's phases move with more Y, Sr, Ba, Mg or Ce, against experiment: 5 of 6 go the right way. This met our marks. The wrong one is Mg's.", "Other dopants weren't checked, nor the effects of vacancies or strain.", "VASP's r²SCAN+rVV10 differs by 6% on 23 energies (of 36 meV per formula unit on average).", "In undoped crystals, on 33 energies (of 47 meV per formula unit on average), the differences from the RPA are 6% for r²SCAN+rVV10, 33% for r²SCAN, 13% for PBEsol, 35% for LDA and 50% for HSE06.", "A doped cell's stress-free phases are searched twice, the second time harder. So a lower form may remain.", "Another quasi-random arrangement of the dopants changed 84 energies between phases by 24% on average, and 28 meV per formula unit at most."], "doubts": ["Some of these results are doubtful; see the notes after them."], "energy_over_the_polar_phase_meV_per_formula_unit": {"monoclinic (P2₁/c)": {"r²SCAN+rVV10": 19.8, "PBEsol": 1.3, "LDA": 11.4, "HSE06": -3.4, "methods_agree_on_the_sign": "no among these, but the polar phase isn't kept in r²SCAN"}, "antipolar orthorhombic (Pbca)": {"r²SCAN+rVV10": -6.4, "PBEsol": -6.5, "LDA": -12.5, "HSE06": 4.1, "methods_agree_on_the_sign": "no among these, but the polar phase isn't kept in r²SCAN"}, "tetragonal (P4₂/nmc)": {"r²SCAN+rVV10": -67.2, "PBEsol": -69.7, "LDA": -85.6, "HSE06": -61.4, "methods_agree_on_the_sign": "yes among these, but the polar phase isn't kept in r²SCAN"}}, "lowest_of_these": {"r²SCAN+rVV10": "tetragonal", "PBEsol": "tetragonal", "LDA": "tetragonal", "HSE06": "tetragonal"}, "r²SCAN+rVV10_over_the_polar_phase_in_two_other_quasi_random_arrangements_searched_once_meV_per_formula_unit": ["no polar phase was found", {"antipolar": -12.6, "tetragonal": -124.8}], "changes": {"from": "ZrO2, stress-free", "the monoclinic (P2₁/c) phase's energy over the polar phase's, in meV per formula unit": {"r²SCAN+rVV10": 54.0, "PBEsol": 54.0, "LDA": 50.9, "HSE06": 59.3, "methods_agree_on_the_sign": "yes among these, but the polar phase isn't kept in r²SCAN"}, "the antipolar orthorhombic (Pbca) phase's energy over the polar phase's, in meV per formula unit": {"r²SCAN+rVV10": 7.4, "PBEsol": 4.7, "LDA": 0.7, "HSE06": 11.5, "methods_agree_on_the_sign": "too close to tell among these, but the polar phase isn't kept in r²SCAN"}, "the tetragonal (P4₂/nmc) phase's energy over the polar phase's, in meV per formula unit": {"r²SCAN+rVV10": -94.0, "PBEsol": -95.7, "LDA": -95.7, "HSE06": -93.1, "methods_agree_on_the_sign": "yes among these, but the polar phase isn't kept in r²SCAN"}, "the polar phase's gap, in eV": {"r²SCAN+rVV10": -0.27, "PBEsol": -0.2, "LDA": -0.28, "HSE06": -0.28, "methods_agree_on_the_sign": "yes among these, but the polar phase isn't kept in r²SCAN"}, "the polar phase's last filled and first empty levels, in eV": {"HSE06": [0.1, -0.17]}}, "phases": {"polar orthorhombic (Pca2₁)": {"search": "PET-MAD relaxed 387 starts, of which 85 kept this phase, and r²SCAN+rVV10 refined 17.", "r²SCAN+rVV10": {"a_b_c_A": [5.364, 5.123, 5.157], "volume_per_cation_site_A3": 35.43, "by_element": {"La": {"coordination": 7.0, "bond_A": 2.428, "bader_charge_e": 2.16}, "Zr": {"coordination": 6.2, "bond_A": 2.13, "bader_charge_e": 2.68}, "Si": {"coordination": 4.0, "bond_A": 1.66, "bader_charge_e": 3.29}, "O": {"coordination": 2.8, "bond_A": 2.077, "bader_charge_e": -1.37}}, "mean_anion_shifts_from_fluorite_A": {"tetragonal_along_a": 0.372, "polar_along_c": 0.201, "antipolar_along_c": 0.221}, "rms_shift_from_the_pure_phase_A": 0.3}, "PBEsol": {"a_b_c_A": [5.343, 5.114, 5.147]}, "LDA": {"a_b_c_A": [5.29, 5.075, 5.108]}, "gap_eV": {"r²SCAN+rVV10": 4.13, "PBEsol": 3.67, "LDA": 3.62, "HSE06": 5.24}, "lowest_sites_found": [{"what": "anion vacancy", "bonded_sites": ["Si", "Si", "Zr"], "nearest_dopant_A": 2.1, "nearest_vacancy_A": 5.4}, {"what": "anion vacancy", "bonded_sites": ["La", "Zr", "Zr"], "nearest_dopant_A": 2.1, "nearest_vacancy_A": 5.4}]}, "monoclinic (P2₁/c)": {"search": "PET-MAD relaxed 363 starts, of which 139 kept this phase, and r²SCAN+rVV10 refined 18.", "r²SCAN+rVV10": {"a_b_c_A": [5.355, 5.249, 5.228], "angles_deg": [90.0, 90.0, 98.9], "volume_per_cation_site_A3": 36.3, "by_element": {"La": {"coordination": 6.5, "bond_A": 2.394, "bader_charge_e": 2.15}, "Zr": {"coordination": 6.3, "bond_A": 2.134, "bader_charge_e": 2.67}, "Si": {"coordination": 4.0, "bond_A": 1.663, "bader_charge_e": 3.3}, "O": {"coordination": 2.9, "bond_A": 2.084, "bader_charge_e": -1.37}}}, "r²SCAN": {"a_b_c_A": [5.378, 5.269, 5.241], "angles_deg": [90.0, 90.0, 99.1]}, "PBEsol": {"a_b_c_A": [5.345, 5.242, 5.217], "angles_deg": [90.0, 90.0, 99.2]}, "LDA": {"a_b_c_A": [5.294, 5.197, 5.178], "angles_deg": [90.0, 90.0, 99.1]}, "gap_eV": {"r²SCAN+rVV10": 4.04, "r²SCAN": 4.05, "PBEsol": 3.57, "LDA": 3.56, "HSE06": 5.16}, "last_filled_and_first_empty_levels'_shifts_from_the_polar_phase_eV": {"HSE06": [-0.04, -0.12]}, "lowest_sites_found": [{"what": "anion vacancy", "bonded_sites": ["Si", "Zr", "Zr"], "nearest_dopant_A": 2.1, "nearest_vacancy_A": 8.7}, {"what": "anion vacancy", "bonded_sites": ["La", "Zr", "Zr"], "nearest_dopant_A": 2.2, "nearest_vacancy_A": 8.7}]}, "antipolar orthorhombic (Pbca)": {"search": "PET-MAD relaxed 403 starts, of which 155 kept this phase, and r²SCAN+rVV10 refined 11.", "r²SCAN+rVV10": {"a_b_c_A": [5.31, 5.094, 5.161], "volume_per_cation_site_A3": 34.9, "by_element": {"La": {"coordination": 7.1, "bond_A": 2.434, "bader_charge_e": 2.16}, "Zr": {"coordination": 6.4, "bond_A": 2.139, "bader_charge_e": 2.67}, "Si": {"coordination": 4.4, "bond_A": 1.692, "bader_charge_e": 3.3}, "O": {"coordination": 2.9, "bond_A": 2.094, "bader_charge_e": -1.37}}}, "r²SCAN": {"a_b_c_A": [5.322, 5.114, 5.176]}, "PBEsol": {"a_b_c_A": [5.293, 5.087, 5.149]}, "LDA": {"a_b_c_A": [5.251, 5.045, 5.108]}, "gap_eV": {"r²SCAN+rVV10": 4.1, "r²SCAN": 4.12, "PBEsol": 3.6, "LDA": 3.58, "HSE06": 5.2}, "last_filled_and_first_empty_levels'_shifts_from_the_polar_phase_eV": {"HSE06": [-0.1, -0.14]}, "lowest_sites_found": [{"what": "anion vacancy", "bonded_sites": ["Zr", "Zr", "Zr"], "nearest_dopant_A": 3.8, "nearest_vacancy_A": 2.9}, {"what": "anion vacancy", "bonded_sites": ["La", "Zr", "Zr", "Zr"], "nearest_dopant_A": 2.2, "nearest_vacancy_A": 2.9}]}, "tetragonal (P4₂/nmc)": {"search": "PET-MAD relaxed 203 starts, of which 160 kept this phase, and r²SCAN+rVV10 refined 18.", "r²SCAN+rVV10": {"a_b_c_A": [5.198, 5.207, 5.153], "volume_per_cation_site_A3": 34.87, "by_element": {"La": {"coordination": 7.6, "bond_A": 2.433, "bader_charge_e": 2.15}, "Zr": {"coordination": 6.6, "bond_A": 2.154, "bader_charge_e": 2.69}, "Si": {"coordination": 4.0, "bond_A": 1.642, "bader_charge_e": 3.31}, "O": {"coordination": 3.1, "bond_A": 2.108, "bader_charge_e": -1.37}}, "rms_shift_from_the_pure_phase_A": 0.37, "share_of_Hf_and_Zr_with_eight_bonds_of_those_that_vacancies_allow": 0.46}, "r²SCAN": {"a_b_c_A": [5.213, 5.223, 5.166]}, "PBEsol": {"a_b_c_A": [5.182, 5.193, 5.139]}, "LDA": {"a_b_c_A": [5.139, 5.148, 5.1]}, "gap_eV": {"r²SCAN+rVV10": 4.17, "r²SCAN": 4.17, "PBEsol": 3.72, "LDA": 3.74, "HSE06": 5.33}, "last_filled_and_first_empty_levels'_shifts_from_the_polar_phase_eV": {"HSE06": [-0.04, 0.05]}, "lowest_sites_found": [{"what": "anion vacancy", "bonded_sites": ["Si", "Zr", "Zr", "Zr"], "nearest_dopant_A": 2.1, "nearest_vacancy_A": 6.4}, {"what": "anion vacancy", "bonded_sites": ["Zr", "Zr", "Zr", "Zr"], "nearest_dopant_A": 4.2, "nearest_vacancy_A": 6.4}]}, "non-polar orthorhombic (Pbcn)": {"search": "PET-MAD relaxed 387 starts, of which 0 kept this phase, and r²SCAN+rVV10 refined 2.", "not_found": "In r²SCAN+rVV10 it relaxed to a structure nearer to the tetragonal phase. It ended 0.45 Å rms from the pure tetragonal phase, with 11 atoms over 0.7 Å from its sites, and 28% of the way to the polar phase. That end lies at -0.6 meV per formula unit from the polar phase."}}, "r²SCAN+rVV10_structure_of_the_polar_phase": {"cell_A": [[10.728, 0.0, 0.0], [0.0, 10.247, 0.0], [0.0, 0.0, 10.314]], "fractional_positions": {"La": "0.0062 0.0021 0.0061; 0.4986 0.4898 0.4957; 0.4947 0.7487 0.7532; 0.7522 0.4874 0.2409", "Zr": "0.0156 0.0040 0.5061; 0.9998 0.2463 0.2650; 0.9932 0.2420 0.7453; 0.0132 0.5023 0.9953; 0.0059 0.5169 0.5039; 0.9689 0.7599 0.2573; 0.9839 0.7403 0.7494; 0.2373 0.0029 0.2577; 0.2336 0.0029 0.7560; 0.2637 0.2362 0.9902; 0.2683 0.2271 0.4996; 0.2354 0.5148 0.7450; 0.2741 0.7323 0.0079; 0.2663 0.7507 0.5018; 0.5234 0.0067 0.9975; 0.5125 0.0080 0.4874; 0.4838 0.2424 0.7528; 0.5177 0.5020 0.0009; 0.4962 0.7439 0.2435; 0.7333 0.0216 0.2435; 0.7345 0.0069 0.7328; 0.7668 0.2304 0.9769; 0.7742 0.2456 0.5067; 0.7407 0.5073 0.7506; 0.7653 0.7375 0.9924; 0.7523 0.7460 0.4946", "Si": "0.2023 0.5502 0.2909; 0.4859 0.2451 0.2531", "O": "0.1511 0.1586 0.1402; 0.1157 0.1411 0.3876; 0.1403 0.1363 0.6281; 0.1273 0.1503 0.8721; 0.9643 0.4040 0.1602; 0.1630 0.4093 0.3544; 0.0807 0.4001 0.6555; 0.1793 0.3999 0.9277; 0.1673 0.5879 0.1408; 0.1052 0.6482 0.3736; 0.1287 0.6439 0.6223; 0.1164 0.6400 0.8779; 0.0838 0.8943 0.1888; 0.1694 0.9018 0.4267; 0.0655 0.9065 0.6773; 0.1875 0.8913 0.9169; 0.3997 0.1571 0.1479; 0.3485 0.0745 0.3974; 0.3897 0.1184 0.6263; 0.3686 0.0998 0.8831; 0.4034 0.3113 0.3723; 0.3299 0.3561 0.6481; 0.4247 0.3402 0.9248; 0.4131 0.6194 0.1154; 0.3329 0.6072 0.3525; 0.3610 0.6121 0.6237; 0.3608 0.5958 0.8810; 0.3225 0.8477 0.1809; 0.4332 0.8299 0.4272; 0.3157 0.8624 0.6580; 0.4254 0.8443 0.9492; 0.6528 0.1260 0.0970; 0.5837 0.1453 0.3342; 0.6379 0.1483 0.6051; 0.6167 0.1420 0.8589; 0.5453 0.3719 0.1770; 0.6774 0.3840 0.4257; 0.5788 0.4017 0.7087; 0.6948 0.4070 0.9620; 0.6454 0.6444 0.1229; 0.6150 0.6514 0.3716; 0.6513 0.6307 0.6221; 0.6287 0.6251 0.8814; 0.5726 0.9087 0.1682; 0.6760 0.9180 0.4107; 0.5796 0.9210 0.6500; 0.6682 0.8994 0.9037; 0.8791 0.1578 0.1316; 0.8634 0.1199 0.3710; 0.8923 0.1101 0.6215; 0.8613 0.1094 0.8571; 0.9275 0.3561 0.4201; 0.8294 0.3450 0.6724; 0.9347 0.3414 0.9087; 0.9060 0.6416 0.1117; 0.8660 0.6215 0.3816; 0.8874 0.6064 0.6278; 0.8699 0.5964 0.8748; 0.8283 0.8735 0.1552; 0.9153 0.8586 0.4199; 0.8189 0.8449 0.6624; 0.9134 0.8343 0.9030"}}, "notes_on_the_results": {"doubts": ["The cell that is listed as the polar phase is strongly distorted, and lies 26% of the way to the tetragonal phase. The other energies count from it.", "In r²SCAN, the polar phase relaxed to a structure nearer to the tetragonal phase. It ended 0.38 Å rms from the pure tetragonal phase, with 5 atoms over 0.7 Å from its sites, and 29% of the way to the polar phase.", "The cell that is listed as tetragonal is so only on average. It has distorted with the cell's own period, and only 46% of the Hf and Zr that could have eight bonds keep them. An undistorted tetragonal phase would lie higher."]}, "run_times": ["one phase's search with PET-MAD, and its r²SCAN+rVV10 relaxations in our DFT code, 20 runs (94 atoms): 827 to 9,671 s each on 8 vCPUs (AMD EPYC, Intel Xeon).", "tighter r²SCAN+rVV10 relaxations of the phases in our DFT code, 9 runs (94 atoms): 67 to 280 s each on 8 vCPUs (Intel Xeon).", "r²SCAN+rVV10 single points in our DFT code, with a search for lower electronic states and Bader charges (94 atoms): 1,206 s on 8 vCPUs (Intel Xeon).", "the phases, bands and saddle relaxed again in r²SCAN, in our DFT code, with steps from PET-MAD (94 atoms): 802 s on 8 vCPUs (Intel Xeon).", "tighter r²SCAN relaxations of the phases in our DFT code (94 atoms): 183 s on 8 vCPUs (AMD EPYC).", "r²SCAN single points in our DFT code, with a search for lower electronic states (94 atoms): 280 s on 8 vCPUs (AMD EPYC).", "the phases, bands and saddle relaxed again in PBEsol, in our DFT code, with steps from PET-MAD (94 atoms): 243 s on 8 vCPUs (Intel Xeon).", "tighter PBEsol relaxations of the phases in our DFT code (94 atoms): 355 s on 8 vCPUs (Intel Xeon).", "PBEsol single points in our DFT code, with a search for lower electronic states (94 atoms): 222 s on 8 vCPUs (Intel Xeon).", "the phases, bands and saddle relaxed again in LDA, in our DFT code, with steps from PET-MAD (94 atoms): 225 s on 8 vCPUs (Intel Xeon).", "tighter LDA relaxations of the phases in our DFT code (94 atoms): 422 s on 8 vCPUs (Intel Xeon).", "LDA single points in our DFT code, with a search for lower electronic states (94 atoms): 69 s on 8 vCPUs (AMD EPYC).", "HSE06 single points in our DFT code, with a search for lower electronic states (94 atoms): 40 s on one H100.", "r²SCAN+rVV10 single points in our DFT code, with a search for lower electronic states (94 atoms): 375 s on 8 vCPUs (Intel Xeon)."]}